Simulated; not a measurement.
{"formula": "C6H18Cl2N2O2Zn", "space_group": "P2_1", "property": "Bader charges", "method": {"name": "r²SCAN+rVV10, with Bader's analysis of the density", "program": "our DFT code", "known_error": "In our tests on over 100 crystals, our DFT code's and VASP's mean charges of an element differed by 0.01 e in the median, and by about 0.3 e at most, in perchlorates, where our DFT code's match a calculation with all the electrons."}, "notes": ["Sites are numbered by element in the order of the structure's list, and are given only where an element's atoms differ by 0.05 e or more.", "A Bader charge is not an oxidation state: in a salt it's usually smaller, and in an alloy it also counts how the atoms share the space.", "Our own script averages the atoms' charges, and gives any maximum of the density on a bond between two like atoms of a non-metal or metalloid to those atoms.", "The remaining notes are on the crystal's structure and ground state.", "In a crystal of molecules, the gap in r²SCAN+rVV10 was typically 35 to 45% narrower than by G₀W₀ in our tests."], "structure": {"cell": {"a": 6.47, "b": 10.247, "c": 9.597, "beta": 109.22}, "sites": [["N", "2a", 0.0655, 0, 0.3265], ["N", "2a", 0.069, 0.5444, 0.1943], ["H", "2a", 0.0044, 0.681, 0.0241], ["H", "2a", 0.0206, 0.8675, 0.4793], ["H", "2a", 0.0268, 0.6555, 0.5625], ["H", "2a", 0.0379, 0.8968, 0.9671], ["H", "2a", 0.148, 0.89, 0.817], ["H", "2a", 0.1688, 0.6459, 0.7594], ["H", "2a", 0.176, 0.1307, 0.1984], ["H", "2a", 0.1999, 0.4128, 0.3682], ["H", "2a", 0.2159, 0.5666, 0.0293], ["H", "2a", 0.2309, 0.5336, 0.6368], ["H", "2a", 0.2261, 0.9878, 0.556], ["H", "2a", 0.2429, 1.0099, 0.9578], ["H", "2a", 0.267, 0.6959, 0.1636], ["H", "2a", 0.2777, 0.8552, 0.4471], ["H", "2a", 0.3271, 0.4092, 0.2277], ["H", "2a", 0.3252, 0.1357, 0.392], ["H", "2a", 0.3589, 0.0009, 0.2807], ["H", "2a", 0.3766, 0.543, 0.356], ["Zn", "2a", 0.2094, 0.268, 0.7955], ["C", "2a", 0.103, 0.5921, 0.6566], ["C", "2a", 0.1025, 0.9523, 0.8939], ["C", "2a", 0.1464, 0.6286, 0.0949], ["C", "2a", 0.1564, 0.9212, 0.4638], ["C", "2a", 0.2463, 0.073, 0.2976], ["C", "2a", 0.2583, 0.4709, 0.2941], ["O", "2a", 0.0163, 0.1194, 0.7161], ["O", "2a", 0.0285, 0.4208, 0.7961], ["Cl", "2a", 0.3836, 0.2775, 0.6265], ["Cl", "2a", 0.4257, 0.256, 0.0323]], "relaxed_in": "r²SCAN+rVV10", "starting_structure": "a measured one from the Crystallography Open Database"}, "values": {"mean_charges_e": {"N": -0.56, "H": 0.08, "Zn": 1.25, "C": 0.24, "O": -0.77, "Cl": -0.7}, "charges_of_unlike_sites_e": {"H1": 0.05, "H2": 0.06, "H3": 0.08, "H4": 0.08, "H5": 0.05, "H6": 0.07, "H7": 0.07, "H8": 0.07, "H9": 0.09, "H10": 0.08, "H11": 0.08, "H12": 0.09, "H13": 0.11, "H14": 0.1, "H15": 0.08, "H16": 0.08, "H17": 0.09, "H18": 0.08}, "mean_basin_volumes_Å3": {"N": 6.4, "H": 6.2, "Zn": 11.5, "C": 9.5, "O": 15.0, "Cl": 33.3}}, "ground_state": {"method": "r²SCAN+rVV10", "program": "our DFT code", "energy_above_hull_meV_per_atom": 242, "magnetic_order": "none"}, "notes_on_the_results": {"notes": ["The basins leave out 4% of the cell, where the density is under 0.001 electrons per bohr³."]}, "run_times": {"this_property": ["Our DFT code, r²SCAN+rVV10 single point with Bader charges (62 atoms, 72 k-points): 46 s on 16 vCPUs (AMD EPYC)."]}}